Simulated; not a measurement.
{"material": "amorphous Si₀.₇Sr₀.₃O₁.₇ on 4H-SiC", "family": "amorphous insulators on GaN and silicon carbide", "design": {"channel": "4H-SiC", "host": "Si", "guest": "Sr", "share": 0.3, "nitrogen": 0}, "what": "one cell of amorphous Si₀.₇Sr₀.₃O₁.₇", "formula": "Sr12O68Si28", "method": "Quenched from the melt with the learned potential PET-MAD, which also gave the vibrations, and relaxed with its cell in r²SCAN (our DFT code). The gap with vibrations is from one snapshot, so its difference from the gap at rest is noisy. A gap is at Γ. It passes over one filled level for every 20 anions, and up to as many empty ones that are spread over fewer than ten atoms. The optical permittivity is from r²SCAN in VASP.", "check_against_measurements": {"summary": "Barriers for holes were compared with 18 photoemission values from three groups, mostly of simple oxides on GaN. A change of insulator within one group's values was 0.63 eV off, against 1.03 eV for predicting no change, but among the metal oxides alone it was hardly better than predicting no change. Barriers for electrons failed the same check (1.6 eV off, no better than no change), and oxynitrides, the interface's own dipole and the other properties are unchecked.", "properties": {"barrier for holes": {"bar": "missed, with an error in a change of 0.63 eV, where 0.5 was allowed and predicting no change gives 1.03", "least_change_taken_as_resolved": "0.65 eV"}}, "failed": {"barrier for electrons": "an error in a change of 1.63 eV, against a bar of 0.50 and 1.60 for predicting no change"}}, "known_limit": "Against 12 measured cases on GaN and SiC, ten of this method's conduction edges were within about 0.8 eV, as often high as low. MgO's was about 3 eV too low, and that of an oxide of Al and Ti 1.5 eV too high. So a change in the barrier for electrons between insulators was no better than predicting none.", "caveats": ["By our own rule, a cell is partly crystallised if its cations' strongest Bragg peak is over half a perfect crystal's. Glassy ones have 0.15 to 0.4 of it, and some lie between.", "The hybrid's gaps of these glasses can miss those of real films by about 2 eV either way. Silica's is 9.9 eV against a measured 8.9 (Afanas'ev and Stesmans, 2000), and MgO's barriers on GaN are 2.3 eV for holes and 0.1 for electrons, against a measured 1.2 and 2.8 (Supardan and colleagues, 2019)."], "quench_ps": 13.8, "partly_crystallised": false, "density_g_cm3": 2.847, "optical_permittivity_zz": 2.334, "gap_ev": {"r2scan": 4.464, "hse06": 5.503, "dielectric_dependent_pbe0": 7.969, "dielectric_dependent_pbe0_with_vibrations": 7.902}, "cations": {"Si": {"anions_around": 4.036, "median_bond_angstrom": 1.631}, "Sr": {"anions_around": 6.167, "median_bond_angstrom": 2.576}}, "largest_force_left_ev_angstrom": 0.053, "structure_from_learned_potential": {"lattice_angstrom": [[11.968, 0.0, 0.0], [0.0, 11.968, 0.0], [0.0, 0.0, 11.968]], "sites_fractional": [["Si", 0.551, 0.3901, 0.4035], ["O", 0.438, 0.7759, 0.7063], ["O", 0.0442, 0.2239, 0.3717], ["Si", 0.8649, 0.281, 0.6784], ["Sr", 0.3173, 0.9559, 0.438], ["O", 0.6639, 0.3119, 0.4246], ["O", 0.6103, 0.9016, 0.7755], ["Sr", 0.6374, 0.7963, 0.3338], ["O", 0.85, 0.2587, 0.5413], ["O", 0.1056, 0.5904, 0.1487], ["O", 0.6707, 0.9935, 0.4558], ["O", 0.0238, 0.0302, 0.4738], ["O", 0.644, 0.108, 0.6431], ["O", 0.4714, 0.1516, 0.9189], ["Sr", 0.0718, 0.0192, 0.8269], ["Si", 0.0436, 0.9038, 0.5401], ["Sr", 0.9412, 0.6427, 0.5167], ["O", 0.5643, 0.1778, 0.1973], ["Si", 0.4826, 0.823, 0.0325], ["Si", 0.2979, 0.3946, 0.7891], ["O", 0.0095, 0.814, 0.8934], ["Si", 0.7685, 0.9777, 0.0848], ["Si", 0.9576, 0.1215, 0.1286], ["Sr", 0.4933, 0.6245, 0.8261], ["O", 0.9724, 0.2524, 0.1636], ["O", 0.1662, 0.1346, 0.6966], ["O", 0.1456, 0.3355, 0.5886], ["Si", 0.0085, 0.5458, 0.234], ["O", 0.4933, 0.9517, 0.5908], ["O", 0.7902, 0.8148, 0.8653], ["O", 0.1943, 0.723, 0.0156], ["O", 0.7965, 0.4724, 0.4945], ["Si", 0.9832, 0.3076, 0.2863], ["Si", 0.6726, 0.8738, 0.8906], ["O", 0.411, 0.9871, 0.7926], ["Sr", 0.2003, 0.9965, 0.1344], ["O", 0.8977, 0.5205, 0.1576], ["O", 0.1047, 0.8167, 0.1886], ["O", 0.0462, 0.425, 0.2841], ["Si", 0.8951, 0.8014, 0.9546], ["Si", 0.4833, 0.9002, 0.7166], ["O", 0.9975, 0.9294, 0.6633], ["Si", 0.3845, 0.7853, 0.2536], ["Si", 0.7264, 0.4477, 0.949], ["Si", 0.226, 0.2293, 0.6298], ["Sr", 0.9267, 0.8258, 0.2697], ["O", 0.3936, 0.7524, 0.9559], ["Si", 0.0871, 0.4217, 0.6751], ["O", 0.1672, 0.8492, 0.5317], ["O", 0.8704, 0.1664, 0.743], ["Sr", 0.7115, 0.1248, 0.296], ["Si", 0.3801, 0.0249, 0.9208], ["Si", 0.5812, 0.0481, 0.5425], ["O", 0.9859, 0.6344, 0.3291], ["Si", 0.3761, 0.2321, 0.977], ["O", 0.3374, 0.3429, 0.9098], ["O", 0.3744, 0.2201, 0.3123], ["O", 0.2912, 0.1826, 0.5164], ["O", 0.0835, 0.5522, 0.6425], ["O", 0.599, 0.7895, 0.968], ["O", 0.6191, 0.4615, 0.8511], ["O", 0.0369, 0.0783, 0.034], ["O", 0.3948, 0.2806, 0.1018], ["O", 0.4551, 0.9542, 0.0147], ["O", 0.3237, 0.2959, 0.7], ["O", 0.7134, 0.5425, 0.0438], ["O", 0.5142, 0.381, 0.2738], ["O", 0.8124, 0.5016, 0.8454], ["O", 0.8696, 0.8901, 0.0561], ["O", 0.2921, 0.692, 0.2135], ["Si", 0.7935, 0.3434, 0.4514], ["O", 0.3516, 0.5122, 0.7573], ["O", 0.1844, 0.0558, 0.3245], ["Sr", 0.2677, 0.6821, 0.6259], ["Sr", 0.0675, 0.6152, 0.8844], ["O", 0.7301, 0.6812, 0.4832], ["O", 0.9741, 0.0535, 0.2531], ["O", 0.4899, 0.7766, 0.1584], ["O", 0.7433, 0.3445, 0.7049], ["O", 0.8235, 0.1018, 0.103], ["O", 0.4375, 0.7674, 0.3748], ["O", 0.8868, 0.6764, 0.0109], ["O", 0.738, 0.3209, 0.9732], ["O", 0.6749, 0.5526, 0.6566], ["O", 0.5818, 0.5133, 0.4516], ["O", 0.7117, 0.943, 0.1989], ["Si", 0.8101, 0.6142, 0.1105], ["Si", 0.6904, 0.5619, 0.5178], ["O", 0.493, 0.1199, 0.4634], ["O", 0.222, 0.7317, 0.8076], ["O", 0.2895, 0.1215, 0.9752], ["O", 0.3386, 0.9088, 0.2419], ["Si", 0.0633, 0.0897, 0.3588], ["O", 0.1586, 0.4148, 0.795], ["Si", 0.1727, 0.7099, 0.1508], ["Si", 0.3997, 0.2175, 0.4452], ["Sr", 0.8331, 0.0236, 0.594], ["Si", 0.4658, 0.2611, 0.2165], ["O", 0.9596, 0.3757, 0.6966], ["O", 0.9469, 0.8341, 0.4735], ["O", 0.8542, 0.3214, 0.3333], ["O", 0.2615, 0.9252, 0.9289], ["Si", 0.264, 0.7888, 0.9188], ["O", 0.4534, 0.3372, 0.4809], ["O", 0.7672, 0.6995, 0.2009], ["Sr", 0.6691, 0.1766, 0.8464], ["Si", 0.7167, 0.4676, 0.753], ["O", 0.6967, 0.9871, 0.9653]]}, "structure_after_r2scan": {"lattice_angstrom": [[12.216, -0.052, -0.235], [-0.052, 11.843, 0.013], [-0.235, 0.013, 11.802]], "sites_fractional": [["Si", 0.5589, 0.3877, 0.4012], ["O", 0.4295, 0.7685, 0.7023], ["O", 0.0495, 0.2282, 0.3729], ["Si", 0.8663, 0.2727, 0.6847], ["Sr", 0.3122, 0.9534, 0.4384], ["O", 0.6709, 0.3105, 0.4241], ["O", 0.6016, 0.8928, 0.7753], ["Sr", 0.6392, 0.8002, 0.3355], ["O", 0.8517, 0.2552, 0.5449], ["O", 0.1029, 0.5954, 0.1509], ["O", 0.6628, 0.9955, 0.4544], ["O", 0.0283, 0.0356, 0.4746], ["O", 0.6409, 0.1021, 0.6474], ["O", 0.4711, 0.1488, 0.9114], ["Sr", 0.0742, 0.0287, 0.8252], ["Si", 0.0395, 0.9087, 0.5391], ["Sr", 0.9409, 0.6528, 0.5203], ["O", 0.5611, 0.1648, 0.2067], ["Si", 0.4806, 0.8202, 0.0308], ["Si", 0.298, 0.3976, 0.7855], ["O", 0.9993, 0.8099, 0.8895], ["Si", 0.7729, 0.9792, 0.0828], ["Si", 0.9575, 0.129, 0.1258], ["Sr", 0.4945, 0.619, 0.8254], ["O", 0.9701, 0.2613, 0.163], ["O", 0.168, 0.1341, 0.6859], ["O", 0.1383, 0.34, 0.5868], ["Si", 0.0116, 0.5524, 0.2395], ["O", 0.4918, 0.9441, 0.5859], ["O", 0.7809, 0.8094, 0.8655], ["O", 0.1955, 0.7249, 0.0161], ["O", 0.8026, 0.4739, 0.4978], ["Si", 0.9848, 0.3133, 0.2893], ["Si", 0.6667, 0.8675, 0.8923], ["O", 0.4062, 0.9816, 0.7848], ["Sr", 0.2022, 0.0035, 0.1301], ["O", 0.8984, 0.5235, 0.1664], ["O", 0.1089, 0.823, 0.1873], ["O", 0.049, 0.4312, 0.2925], ["Si", 0.8901, 0.7996, 0.9532], ["Si", 0.4771, 0.8933, 0.7122], ["O", 0.999, 0.9302, 0.6648], ["Si", 0.3862, 0.7877, 0.2548], ["Si", 0.7276, 0.4437, 0.9551], ["Si", 0.2227, 0.2338, 0.6213], ["Sr", 0.9328, 0.831, 0.2652], ["O", 0.391, 0.7483, 0.9521], ["Si", 0.0826, 0.4183, 0.6808], ["O", 0.1563, 0.8464, 0.5276], ["O", 0.87, 0.1555, 0.7483], ["Sr", 0.7191, 0.1255, 0.2962], ["Si", 0.3796, 0.0227, 0.9138], ["Si", 0.5759, 0.0456, 0.5424], ["O", 0.9956, 0.6435, 0.335], ["Si", 0.3815, 0.2311, 0.9694], ["O", 0.3475, 0.3469, 0.9052], ["O", 0.3753, 0.2229, 0.3077], ["O", 0.2868, 0.1956, 0.5066], ["O", 0.0701, 0.5511, 0.6533], ["O", 0.5948, 0.7837, 0.9709], ["O", 0.6233, 0.4559, 0.8498], ["O", 0.0371, 0.0881, 0.0335], ["O", 0.4042, 0.2767, 0.0963], ["O", 0.4574, 0.9525, 0.0093], ["O", 0.3208, 0.2997, 0.6944], ["O", 0.7136, 0.5404, 0.0492], ["O", 0.5215, 0.3772, 0.2693], ["O", 0.8134, 0.4975, 0.854], ["O", 0.872, 0.894, 0.0524], ["O", 0.2912, 0.6935, 0.2187], ["Si", 0.7986, 0.3435, 0.4536], ["O", 0.3467, 0.5174, 0.7512], ["O", 0.1816, 0.0565, 0.3223], ["Sr", 0.2568, 0.6787, 0.6241], ["Sr", 0.0636, 0.6156, 0.8829], ["O", 0.7353, 0.6849, 0.4891], ["O", 0.9729, 0.0593, 0.2516], ["O", 0.4868, 0.7764, 0.1595], ["O", 0.7488, 0.3387, 0.7086], ["O", 0.8259, 0.1059, 0.0956], ["O", 0.4422, 0.7716, 0.3775], ["O", 0.8824, 0.6773, 0.0166], ["O", 0.7379, 0.316, 0.9814], ["O", 0.6798, 0.5482, 0.6569], ["O", 0.5928, 0.5134, 0.4451], ["O", 0.7233, 0.9443, 0.1994], ["Si", 0.8097, 0.6153, 0.1166], ["Si", 0.6979, 0.5622, 0.5186], ["O", 0.4832, 0.1198, 0.4703], ["O", 0.213, 0.7299, 0.8055], ["O", 0.2926, 0.1225, 0.9645], ["O", 0.3395, 0.9117, 0.239], ["Si", 0.0653, 0.0932, 0.3582], ["O", 0.1626, 0.411, 0.7978], ["Si", 0.1736, 0.7142, 0.1523], ["Si", 0.3985, 0.222, 0.4435], ["Sr", 0.8241, 0.007, 0.6028], ["Si", 0.4698, 0.2553, 0.2162], ["O", 0.9629, 0.3646, 0.7096], ["O", 0.9355, 0.8459, 0.4718], ["O", 0.8594, 0.3243, 0.3364], ["O", 0.2634, 0.9246, 0.9251], ["Si", 0.2628, 0.7866, 0.9167], ["O", 0.4625, 0.3394, 0.4789], ["O", 0.7695, 0.702, 0.2065], ["Sr", 0.6663, 0.174, 0.8473], ["Si", 0.7206, 0.4624, 0.756], ["O", 0.6937, 0.9834, 0.9648]]}, "run_times": ["r²SCAN and HSE06 on the channel's crystal in our DFT code (8 atoms): 8 s on 16 vCPUs (Intel Xeon).", "melt, quench and vibrations of the glass with PET-MAD, 6 runs (108 atoms): 1,005 to 2,732 s each on 4 vCPUs (AMD EPYC, Intel Xeon).", "r²SCAN relaxation of the glass in our DFT code, 6 runs (108 atoms): 101 to 425 s each on 16 vCPUs (AMD EPYC, Intel Xeon).", "levels of the glass in our DFT code, once with HSE06 and twice with dielectric-dependent PBE0, 6 runs (108 atoms): 180 to 678 s each on 16 vCPUs (AMD EPYC, Intel Xeon).", "melt and quench of the insulator on the channel with PET-MAD, 10 runs (288 atoms): 872 to 1,787 s each on 16 vCPUs (AMD EPYC, Intel Xeon).", "r²SCAN relaxation of the stack in our DFT code, 10 runs (384 atoms): 221 to 599 s each on 16 vCPUs (AMD EPYC, Intel Xeon)."]}